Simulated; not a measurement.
{"formula": "Hf3IrCu2Al3", "space_group": "P-62m", "property": "surface energy and work function", "of": {"face": "(1 1 -2 1)", "terminations": ["IrAl, with Hf at 0.41 Å beneath it as cut", "2 Cu, with 2 Hf at 0.20 Å beneath it as cut"]}, "method": {"name": "r²SCAN on a slab", "program": "dft", "known_error": "In our r²SCAN tests, work functions were 0.2 eV too low on average and up to 0.7 (37 faces of 16 crystals), and five elements' mean surface energies within 21% of measurement; compounds' are untested."}, "notes": ["The surface stress is rough: in our test on one face of a metal, it went from 0.8 to 1.9 N/m with the mesh and the thickness.", "The cut breaks 15.4 Hf–Al (2.96 to 3.12 Å), 10.3 Hf–Cu (2.81 Å), 6.9 Hf–Hf (3.36 Å), 5.1 Ir–Al (2.59 Å), 3.4 Al–Al (2.77 Å), 3.4 Cu–Al (2.49 Å) and 1.7 Hf–Ir (2.73 Å) bonds per nm², for the two new faces together.", "The slab's two sides differ, so its energy and stress are their means, and any pair of numbers is in the order of the terminations.", "The slab is bare and stoichiometric. A learned potential (PET-OMat) chose its cut and starting positions, from which r²SCAN relaxed it, with its middle held. A reconstruction may have been missed, and no other thickness was tried.", "The values leave out spin–orbit coupling."], "values": {"mean_surface_energy_J_per_m2": 2.01, "work_function_eV": [4.38, 4.13], "mean_tensile_surface_stress_averaged_over_directions_N_per_m": 1.6, "outer_atoms_move_out_from_slab_middle_A": [{"Al": -0.02, "Ir": -0.21}, {"Cu": -0.16}]}, "structure": {"cell": {"a": 6.482, "c": 4.067}, "sites": [["Hf", "3f", 0.4205, 0, 0], ["Ir", "1a", 0, 0, 0], ["Cu", "2d", "1/3", "2/3", 0.5], ["Al", "3g", 0.7529, 0, 0.5]], "relaxed_in": "r²SCAN", "starting_structure": "a calculated one from the Open Quantum Materials Database", "slab": {"atoms": 45, "thickness_A": 12.7, "surface_cell": {"a": 7.65, "b": 7.65, "gamma": 94.4}}}, "ground_state": {"method": "r²SCAN", "program": "dft", "energy_above_hull_meV_per_atom": 0, "magnetic_order": "none"}, "run_times": {"this_property": ["The learned potential PET-OMat, first guess at the structure, which DFT may not use (9 atoms): 6 s on 4 vCPUs (Intel Xeon).", "The learned potential PET-OMat, screening and relaxations of candidate slabs, 3 runs (at most 112 atoms): from 32 s (1 face) to 2.8 min (11 faces) on 16 vCPUs (AMD EPYC), summing to 4.3 min.", "r²SCAN relaxation in a fixed cell, 3 runs (cell with vacuum): from 51 s (27 atoms, 36 k-points, 5 steps) to 3.2 min (45 atoms, 25 k-points, 6 steps) on 16 vCPUs (Intel Xeon), summing to 6.1 min.", "r²SCAN single point, 3 runs (cell with vacuum): from 68 s (27 atoms, 81 k-points) to 5.2 min (45 atoms, 64 k-points) on 16 vCPUs (Intel Xeon), summing to 8.1 min.", "r²SCAN single point, 3 runs (9 atoms): from 55 s (1,296 k-points) to 3.7 min (1,664 k-points) on 4 vCPUs (Intel Xeon), summing to 8.1 min.", "Together these used 5.5 vCPU-hours.", "These runs were for 3 cuts of its faces together."]}}